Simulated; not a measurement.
{"formula": "Cs2AgPuI6", "space_group": "C2/m", "property": "relaxed structure and formation energy", "method": {"name": "r²SCAN+U (U = 1 eV on Pu)", "program": "dft", "known_error": "On 18 oxides and halides of Np and Pu in our tests, each left out of the fit of its elements' energies, it missed measured formation enthalpies by 0.04 eV per atom on average, but, partly against estimated enthalpies, it put some halides 0.05 to 0.27 too low."}, "notes": ["A learned potential took the relaxation's first steps, and DFT finished it. No distortion of lower symmetry was looked for, except any that an order of spins or orbitals brings, so the crystal may be unstable against one.", "The values with spin–orbit coupling rest on a further run, with no atom moved and the spins started along c. All the others leave it out.", "The hull is built from a list of measured and predicted phases of these elements, in the same method. Most of those were relaxed by a learned potential and then loosely by DFT, which in a few left the potential's cell as it was.", "The energies of the metals with a U, and of O₂, F₂ and Cl₂, each have a shift that is fitted to measured formation enthalpies.", "The density takes Pu's mass number as 244.", "A label such as I1 counts that element's sites, in the structure's order.", "The formation energy is relative to bcc Cs, fcc Ag, Pu's fitted energy and solid I₂.", "Our list of phases has no other structure of this formula, so none was compared.", "The moments on plutonium are the spins alone, without the orbital moment, which opposes the spin and is usually as large or larger. The real moments on plutonium, and their order, may be quite different, or they may vanish. With five 5f electrons plutonium's real moment is about 1 μB at most, and with six it is zero, so a larger spin here doesn't mean a larger real moment.", "Plutonium has no stable isotope, so this crystal is radioactive.", "Its gap is called direct or indirect in the zone of the magnetic cell, which is twice as large as the crystal's primitive cell and folds its bands.", "The formation energy isn't corrected for spin–orbit coupling.", "In our tests on NpO₂ and PuO₂, the gap in r²SCAN+U was 0.9 to 1.4 eV too narrow (against the measured gaps in McCleskey et al., J. Appl. Phys. 113, 013515, 2013).", "r²SCAN+U can choose the wrong magnetic order, or give one to a crystal that really has none."], "caution": "Some of these results are doubtful; see the notes after them.", "values": {"formation_energy_eV_per_atom": -1.409, "energy_above_hull_meV_per_atom": 0, "band_gap_eV": 1.58, "gap_is_direct": false, "least_direct_gap_eV": 1.6, "density_g_per_cm3": 5.06, "volume_Å3_per_atom": 45.23, "magnetic_order": "antiferromagnetic", "kind_of_order_is_decided_in_this_method": false, "net_moment_μB_per_formula_unit": 0.0, "band_gap_with_spin_orbit_eV": 1.57, "dimensions_of_bonding": 3, "is_polar": false, "nearest_neighbours_Å": {"Ag–I": 3.0, "Pu–I": 3.1, "Cs–I": 4.01}, "neighbours": {"Cs": "12 I at 4.01 to 4.77 Å [CsI₁₂ anticuboctahedron]", "Ag": "6 I (2 at 3.00 and 4 at 3.12 Å) [AgI₆ octahedron]", "Pu": "6 I (4 at 3.10 and 2 at 3.11 Å) [PuI₆ octahedron]", "I1": "1 Ag at 3.00 Å, 1 Pu at 3.11 Å and 4 Cs (1 at 4.01, 2 at 4.28 and 1 at 4.77 Å)", "I2": "1 Pu at 3.10 Å, 1 Ag at 3.12 Å and 4 Cs at 4.14 to 4.52 Å"}, "shortest_distances_of_other_pairs_Å": {"Ag–Pu": 3.62}, "lowest_mixture_of_other_formulas": [{"formula": "Cs2PuI5", "space_group": "Pnma", "share_of_atoms": 0.8, "formation_energy_eV_per_atom": -1.673, "structure_is_from": "Alexandria"}, {"formula": "AgI", "space_group": "P6_3mc", "share_of_atoms": 0.2, "formation_energy_eV_per_atom": -0.311, "structure_is_from": "the Materials Project"}], "energy_above_that_mixture_meV_per_atom": -9}, "structure": {"cell": {"a": 14.649, "b": 8.545, "c": 7.249, "beta": 94.56}, "sites": [["Cs", "4i", 0.3372, 0, 0.2528], ["Ag", "2a", 0, 0, 0], ["Pu", "2c", 0, 0, 0.5], ["I", "4i", 0.1682, 0, 0.7893], ["I", "8j", 0.0874, 0.2548, 0.2666]], "relaxed_in": "r²SCAN+U (U = 1 eV on Pu)", "before_relaxation": {"source": "a calculated one from the Alexandria database", "space_group": "P-3m1", "cell": {"a": 8.551, "c": 7.253}, "sites": [["Cs", "2d", "1/3", "2/3", 0.2547], ["Ag", "1a", 0, 0, 0], ["Pu", "1b", 0, 0, 0.5], ["I", "6i", 0.1689, 0.8311, 0.7515]]}}, "notes_on_the_results": {"notes": ["The crystal's relaxation began in space group P-3m1 with 10 atoms in the primitive cell, and didn't keep that symmetry.", "Through its 6 I, Ag shares faces with 2 Pu. Through its 6 I, Pu shares faces with 2 Ag. That count leaves out Cs.", "The magnetic order is undecided, since the lowest states are too close to rank with confidence. The spins lie 7.2 Å or more apart and hardly couple, so they would be paramagnetic at all but the lowest temperatures.", "Occupations of the f shells' natural orbitals, out of 1 for each spin, with U = 1 eV on Pu: Pu, majority 1.00 × 5, 0.09 × 2 and minority 0.04 × 2, 0.03, 0.01 × 3, 0.00. These 5f orbitals are found without spin–orbit coupling, which would mix them, so the real states are combinations of them.", "The electrons with a U may settle in several states, and this is the lowest that a search found in this cell. The orbitals with a U have less symmetry than the starting structure, and the atoms were free to follow. An order of f orbitals can distort a crystal far more here than it really does."]}, "run_times": {"relaxation_and_ground_state": ["The learned potential PET-OMat, first guess at the structure, which DFT may not use (10 atoms): 7 s on 4 vCPUs (AMD EPYC).", "r²SCAN+U single point, 12 runs (spin-polarised): from 54 s (10 atoms, 24 k-points, light settings) to 2.7 min (10 atoms, 36 k-points) on 4 vCPUs (Intel Xeon), summing to 16 min.", "r²SCAN+U single point, 4 runs (20 atoms, spin-polarised, light settings): from 26 s (15 k-points) to 41 s (16 k-points) on 16 vCPUs, summing to 2.3 min.", "r²SCAN+U search for the lowest filling of the orbitals, 3 runs (spin-polarised, light settings): from 89 s (20 atoms, 4 k-points) to 8.4 min (10 atoms, 9 k-points) on 4 vCPUs (Intel Xeon), summing to 14 min.", "r²SCAN+U relaxation, 6 runs (spin-polarised): from 67 s (10 atoms, 96 k-points, 2 steps) to 5.5 min (10 atoms, 24 k-points, 22 steps) on 16 vCPUs, summing to 20 min.", "r²SCAN+U single point with band energies, 3 runs (20 atoms, spin-polarised): from 53 s (8 k-points, bands at 11 k-points) to 4.5 min (48 k-points, bands at 82 k-points) on 16 vCPUs, summing to 6.7 min.", "r²SCAN+U+SOC single point with band energies (20 atoms, 8 k-points, bands at 11 k-points): 17 min on 16 vCPUs (Intel Xeon).", "Together these used 14 vCPU-hours."]}}